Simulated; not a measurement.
{"formula": "FePCl8", "space_group": "Pbcm", "property": "orbital make-up of the electronic states", "method": {"name": "r²SCAN+U+rVV10 (U = 2.5 eV on Fe), with Löwdin's projections of the states", "program": "our DFT code", "known_error": "In our tests on eleven compounds of Cr to Ni, VASP's U, which acts on other orbitals than our DFT code's, gave the d states 1 to 9 points more of the valence edge, in one made the lowest empty state another band's, and moved the d states' centre up by up to 0.4 eV and the anion's p down by up to 0.6 in the five where those were compared, while another choice of orbitals often changes a share by 10 to 60% of itself."}, "notes": ["Our DFT code projects the states on free atoms' orbitals, made orthogonal by Löwdin's method, and our own script averages over energy, so counts and shares are approximate.", "A shell's centre is the mean energy of the middle 80% of its filled states, over all its element's atoms, and its marks are the means around their 10% and 90% points. Its count includes its share of the bonds, so a formally empty shell has one too.", "Energies are from the valence-band top, and states are counted down to −12 eV, or −17 for P 3p and Cl 3p. A shell may have gaps between its marks, so its centre is a mean and needn't be a level. Weight in a distant band can pull a mark far out, and the centre too.", "The U lowers the filled states of the shell that it acts on and raises the empty ones, so these figures depend on its size.", "The shares of the highest filled and the lowest empty state are means over any states that are degenerate with them. Those within 0.3 eV can differ, since a flatter band nearby can outweigh that state.", "The rest of the states lies in shells that aren't named, such as most elements' outer s, or in no orbital, as between the atoms. Most metals' empty p shells aren't projected on, so their neighbours' counts and shares take in part of that weight.", "The remaining notes are on the crystal's structure and ground state.", "In our tests on five chlorides and bromides, the gap in r²SCAN with a U was up to 1.5 eV too narrow.", "r²SCAN+U+rVV10 can choose the wrong magnetic order, or give one to a crystal that really has none."], "values": {"filled_shells": {"Fe 3d": {"electrons_per_atom": 5.8, "centre_eV": -5.03, "lower_mark_eV": -5.7, "upper_mark_eV": -1.2}, "P 3p": {"electrons_per_atom": 2.5, "centre_eV": null, "lower_mark_eV": null, "upper_mark_eV": -6.2}, "Cl 3p": {"electrons_per_atom": 5.3, "centre_eV": -2.35, "lower_mark_eV": -5.6, "upper_mark_eV": -0.4}}, "shares_within_0.3_eV_of_the_valence_band_top_percent": {"Cl 3p": 93, "Fe 3d": 6, "the rest": 1}, "shares_within_0.3_eV_of_the_conduction_band_bottom_percent": {"Fe 3d": 76, "Cl 3p": 20, "the rest": 4}, "shares_of_the_highest_filled_state_percent": {"Cl 3p": 92, "Fe 3d": 7, "the rest": 1}, "shares_of_the_lowest_empty_state_percent": {"Fe 3d": 77, "Cl 3p": 16, "the rest": 7}}, "structure": {"cell": {"a": 5.981, "b": 13.582, "c": 13.644}, "sites": [["Fe", "4d", 0.2479, 0.0247, 0.25], ["P", "4c", 0.5453, 0.25, 0], ["Cl", "4d", 0.183, 0.1862, 0.25], ["Cl", "4d", 0.3885, 0.501, 0.25], ["Cl", "8e", 0.114, 0.5405, 0.6142], ["Cl", "8e", 0.2631, 0.7018, 0.1053], ["Cl", "8e", 0.3537, 0.144, 0.5467]], "relaxed_in": "r²SCAN+U+rVV10 (U = 2.5 eV on Fe)", "starting_structure": "a calculated one from the Materials Project"}, "ground_state": {"method": "r²SCAN+U+rVV10", "program": "our DFT code", "energy_above_hull_meV_per_atom": 0, "magnetic_order": "antiferromagnetic"}, "notes_on_the_results": {"notes": ["Part of P 3p lies far down, among the s bands, which pull its lower mark down to −16.7 eV, and can pull its centre too, which comes out at −10.15 eV, so neither is given as a value."]}, "run_times": {"this_property": ["Our DFT code, r²SCAN+U+rVV10 single point with density of states (40 atoms, 45 k-points, 160-point k-mesh for the density of states, spin-polarised): 12 min on 16 vCPUs (AMD EPYC)."]}}